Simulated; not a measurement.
{"molecule": "ReBr", "what": "The cross section and rate for the ionisation of rhenium monobromide by electrons, with its polarisability, in the gas", "formula": "BrRe", "about": "Each species is calculated as one molecule in vacuum, in its lowest form found. Molecules are chosen to fill series, and some have never been made.", "series": ["The ions of MBr, in the gas", "The ions of ReX, in the gas", "The ions of ReOₙBr, in the gas", "The ions of ReBrₙ, in the gas"], "method": {"structure": "The lowest form found of the neutral, a septet, from starts that the learned potential OrbMol-v2 proposed. It was relaxed in ωB97X-D3(BJ), in PySCF.", "cross_section": "The binary-encounter-Bethe (BEB) model of Kim and Rudd (Phys. Rev. A 50, 3954), a formula with no fitted constant, on the binding and kinetic energies of Hartree–Fock orbitals from PySCF 2.15.1. Those are in def2-TZVP. The level with the largest share (97%) of the orbital that ωB97X-D3(BJ)'s ion lacks is moved to ωB97M-V's vertical ionisation energy, as is any that lies above that, and the others keep Hartree–Fock's energies, which are often too deep. The rates depend strongly on those levels, so they're rougher than the peak. It's the total over all the ions that a collision gives, but leaves out excitation followed by autoionisation. Orbitals of like energies are listed together. Atoms beyond Ne have that basis uncontracted, and SBKJC core potentials, after Huo and Kim (Chem. Phys. Lett. 319, 576). Ionisation from those cores is left out.", "on_G₀W₀'s_levels": "The same sum, on ωB97X-D3(BJ)'s orbitals in that basis, with their binding energies from PySCF's G₀W₀ (density-fitted, by analytic continuation), and with no level moved. Each estimates a band of the photoelectron spectrum, without spin–orbit coupling, though beyond about 20 eV a real band often breaks up into satellites. Levels that DFT puts deeper than 40 eV only keep DFT's energies, and are marked so. A level's make-up is Löwdin's, in the free atoms' orbitals. Each spin has levels of its own, which only roughly stand for the ion's multiplets.", "dipole_and_polarisability": "ωB97M-V without its VV10 term, in PySCF, with all electrons in x2c-TZVPPall and diffuse functions. The polarisability is the electronic part alone, from the dipole in small static fields."}, "checks_against_measurements": ["On 1 measured peak cross section of a transition metal's compound, BEB on Hartree–Fock's levels is off by 0.30 Å² (2.0%), but that is too few to judge. BEB on G₀W₀'s levels is off by 9.7%.", "The rates, and the cross sections away from the peak, aren't checked.", "On 23 measured first photoelectron bands of transition metals' compounds (mostly closed shells), G₀W₀ is off by a mean of 0.25 eV (2.6%) and at most 0.7 eV, which passes the limit of 5% that was set beforehand. Their deeper levels aren't checked.", "On 16 measured polarisabilities (of hydrides, halides, three metallocenes and OsO4), ωB97M-V is off by a mean of 0.31 Å³ (3.6%), which passes the limit of 6% that was set beforehand, as do its trends. It had no case like this one, so this counts as unchecked."], "doubts": ["Some of these results are doubtful; see the notes after them."], "vertical_ionisation_energy_eV": {"ωB97M-V": 7.89, "PBE0-D3(BJ)": 7.86, "r²SCAN-D4": 7.91, "B2GP-PLYP-D3(BJ)": 7.81, "CCSD(T)": 7.92}, "Hartree–Fock_orbitals_[binding_eV,kinetic_eV,electrons]": [[8.2, 19.0, 1, "moved to the ionisation energy"], [10.3, 24.5, 2], [10.8, 17.0, 2], [11.6, 27.8, 1], [12.1, 19.5, 1], [13.3, 50.7, 2], [13.6, 43.5, 2], [14.2, 33.9, 1], [26.9, 13.6, 2], [54.3, 54.7, 3], [62.7, 52.5, 3], [98.1, 40.2, 1], [104.1, 38.8, 1]], "BEB_cross_section_Å²": {"8 eV": 0.0165, "10 eV": 0.338, "12 eV": 1.08, "15 eV": 2.75, "20 eV": 5.21, "30 eV": 7.89, "50 eV": 9.52, "70 eV": 9.57, "100 eV": 8.98, "200 eV": 6.84, "500 eV": 3.92, "1000 eV": 2.35}, "its_peak": {"eV": 60, "Å²": 9.63}, "BEB_rate_coefficient_for_Maxwellian_electrons_m³_per_s": {"kT = 2 eV": {"value": 5.8e-16, "with_the_methods'_highest_and_lowest_ionisation_energies": [5.8e-16, 6e-16]}, "kT = 3 eV": {"value": 3.8e-15, "with_the_methods'_highest_and_lowest_ionisation_energies": [3.7e-15, 3.8e-15]}, "kT = 5 eV": {"value": 2e-14, "with_the_methods'_highest_and_lowest_ionisation_energies": [2e-14, 2e-14]}, "kT = 10 eV": {"value": 8.5e-14, "with_the_methods'_highest_and_lowest_ionisation_energies": [8.5e-14, 8.5e-14]}}, "on_G₀W₀'s_levels": {"G₀W₀_levels_[binding_eV,kinetic_eV,electrons,make-up]": [[7.9, 22.1, 1, "38% Re 6s, 32% Br 4p"], [9.7, 32.9, 2, "63% Br 4p, 36% Re 5d"], [10.4, 17.6, 2, "92% Br 4p"], [10.9, 32.1, 1, "49% Re 5d, 44% Re 6s"], [11.5, 49.8, 2, "99% Re 5d"], [11.6, 20.3, 1, "81% Br 4p"], [11.9, 34.5, 2, "64% Re 5d, 36% Br 4p"], [12.8, 26.6, 1, "56% Br 4p, 31% Re 5d"], [22.7, 13.8, 1, "94% Br 4s"], [23.3, 13.9, 1, "94% Br 4s"], [51.1, 54.4, 3, "100% Re 5p", "DFT's"], [54.9, 53.3, 3, "100% Re 5p", "DFT's"], [89.8, 40.6, 1, "100% Re 5s", "DFT's"], [92.6, 40.1, 1, "100% Re 5s", "DFT's"]], "BEB_cross_section_Å²": {"8 eV": 0.0202, "10 eV": 0.367, "12 eV": 1.33, "15 eV": 3.41, "20 eV": 6.07, "30 eV": 9.01, "50 eV": 10.7, "70 eV": 10.7, "100 eV": 10.0, "200 eV": 7.61, "500 eV": 4.33, "1000 eV": 2.59}, "its_peak": {"eV": 60, "Å²": 10.8}, "BEB_rate_coefficient_for_Maxwellian_electrons_m³_per_s": {"kT = 2 eV": 7e-16, "kT = 3 eV": 4.5e-15, "kT = 5 eV": 2.3e-14, "kT = 10 eV": 9.8e-14}, "agreement": "Its first level, at 7.86 eV, is within 1% of ωB97M-V's vertical ionisation energy. Its peak is 12% above that on Hartree–Fock's levels, and its rate at kT = 3 eV is 20% above theirs."}, "in_ωB97M-V": {"dipole_moment_D": 2.21, "mean_polarisability_Å³": 10.8}, "atoms_in_ωB97X-D3(BJ)_Å": "Re 0.000 0.000 0.000; Br -1.569 -1.919 -0.225", "notes_on_the_results": {"doubts": ["The methods disagree on the spin of ReBr: the quintet is lower in ωB97M-V, by up to 0.07 eV. The relaxed ReBr is taken as the septet in every method."]}, "run_times": ["ωB97X-D3(BJ) relaxations of a neutral species, with its vibrations, and its single points in four functionals and with spin–orbit coupling, and its ions at that structure, its Hartree–Fock orbitals and its dipole in small fields, in PySCF (2 atoms): 269 s on 4 vCPUs (AMD EPYC).", "ωB97X-D3(BJ) single points of a neutral and its cation, with the neutral's Hartree–Fock orbitals and G0W0 levels, in PySCF (2 atoms): 28 s on 4 vCPUs (AMD EPYC)."]}